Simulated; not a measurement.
{"formula": "CeVO4", "space_group": "I4_1/amd", "property": "surface energy and band edges", "of": {"face": "(1 0 1)", "termination": "Ce, with 2 O at 0.40 Å beneath it as cut"}, "method": {"name": "r²SCAN+U (U = 1 eV on Ce and 1 eV on V) on a slab", "program": "dft"}, "notes": ["The cut breaks 16.5 Ce–O (2.44 to 2.52 Å) bonds per nm², for the two new faces together.", "In the slab, the orbitals that have a U started from the crystal's own filling. The free atoms were slightly shaken. The outer ions' other fillings weren't searched, and one may lie lower.", "The slab is bare and stoichiometric. A learned potential (PET-OMat) chose its cut and starting positions, from which r²SCAN+U relaxed it, with its middle held.", "The remaining notes are on the crystal's structure and ground state.", "In our tests on UO₂, CeO₂ and CeF₃, the gap in r²SCAN+U was about 1 to 3 eV too narrow (against the measured gaps in Chen and Kaltsoyannis, J. Phys. Chem. C 126, 11426, 2022; Lukens et al., Chemical Science, 2023; and Itoh et al., Journal of Luminescence, 2009).", "r²SCAN+U can choose the wrong magnetic order, or give one to a crystal that really has none."], "caution": "Some of these results are doubtful; see the notes after them.", "structure": {"origin_choice": 2, "cell": {"a": 7.409, "c": 6.483}, "sites": [["Ce", "4a", 0, 0.75, 0.125], ["V", "4b", 0, 0.25, 0.375], ["O", "16h", 0, 0.0718, 0.2065]], "relaxed_in": "r²SCAN+U (U = 1 eV on Ce and 1 eV on V)", "starting_structure": "a measured one from the Crystallography Open Database", "slab": {"atoms": 36, "thickness_A": 14.6, "surface_cell": {"a": 6.16, "b": 6.16, "gamma": 106.1}}}, "values": {"surface_energy_J_per_m2": null, "ionisation_energy_eV": null, "electron_affinity_eV": null}, "ground_state": {"method": "r²SCAN+U", "program": "dft", "energy_above_hull_meV_per_atom": 0, "magnetic_order": "antiferromagnetic", "kind_of_order_is_decided_in_this_method": false}, "notes_on_the_results": {"notes": ["The slab, or the cell that it's set against, may not have kept the crystal's state of spins and orbitals. So its figures are unreliable, and none is given as a value.", "The remaining notes are on the crystal's structure and ground state.", "The magnetic order is undecided, since the lowest states are too close to rank with confidence.", "The gap depends on the order: in r²SCAN+U and on the same k-points, another state, with a net moment of 1.0 μB per formula unit, has a gap that is 0.06 eV narrower."], "on_the_method": {"known_error": "None applies, since it gives no value."}}, "run_times": {"this_property": ["The learned potential PET-OMat, first guess at the structure, which DFT may not use (12 atoms): 8 s on 4 vCPUs (Intel Xeon).", "The learned potential PET-OMat, screening and relaxations of candidate slabs, 3 runs (at most 96 atoms): from 59 s (1 face) to 6.1 min (13 faces) on 16 vCPUs (AMD EPYC), summing to 8.7 min.", "r²SCAN+U relaxation in a fixed cell, with its SCF unconverged, 6 runs (spin-polarised, cell with vacuum): from 10 min (36 atoms, 16 k-points) to 68 min (24 atoms, 16 k-points) on 16 vCPUs (Intel Xeon), summing to 2.5 h.", "r²SCAN+U relaxation in a fixed cell, with its SCF unconverged (36 atoms, 12 k-points, spin-polarised, cell with vacuum): 4.2 h on 32 vCPUs (Intel Xeon).", "r²SCAN+U relaxation in a fixed cell (36 atoms, 16 k-points, spin-polarised, cell with vacuum, 6 steps): 1.7 h on 32 vCPUs (AMD EPYC).", "r²SCAN+U relaxation in a fixed cell (12 atoms, 175 k-points, spin-polarised, 4 steps): 3.8 min on 16 vCPUs (Intel Xeon).", "r²SCAN+U single point (12 atoms, 175 k-points, spin-polarised): 2.6 min on 4 vCPUs (Intel Xeon).", "r²SCAN+U single point (36 atoms, 25 k-points, spin-polarised, cell with vacuum): 33 min on 16 vCPUs (Intel Xeon).", "r²SCAN+U single point with band energies, 2 runs (12 atoms, bands at 1 k-point, spin-polarised): 61 s (45 k-points) and 1.7 min (5×5×5 k-mesh) on 4 vCPUs (Intel Xeon).", "HSE06 single point with band energies (12 atoms, 45 k-points, bands at 2 k-points, spin-polarised): 12 min on 16 vCPUs (Intel Xeon).", "Together these used 246 vCPU-hours.", "These runs were for 3 cuts of its faces together."]}}